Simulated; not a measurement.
{"formula": "Y2Cu2O2SeS", "space_group": "P4mm", "property": "Seebeck coefficient against doping and temperature", "of": {"carriers": "holes"}, "method": {"name": "Boltzmann equation at a constant relaxation time, on r²SCAN's bands with spin–orbit coupling", "program": "The DFT code and BoltzTraP2 26.3.1", "known_error": "In our only tests with gaps over 1 eV in r²SCAN, on three oxides and TiCoSb, whose gaps reach 2.2 eV, it fell short of all 14 measured coefficients, typically by a third. Our checks add no k-points between the lines that a note describes, so a value can occasionally be off by several times what they show, above all where many bands cross near an edge, as in a supercell."}, "notes": ["Each mass is that of one parabolic band with as many holes and the same conductivity or Seebeck coefficient.", "The values without an axis are for grains of all orientations side by side.", "While one sign of carrier conducts, the coefficient depends on how the relaxation time changes with energy, and not on its length. The second set of values has scattering in proportion to the density of states, which in doped crystals missed measurements by more, nearly always falling short, and sometimes had the wrong sign.", "Doping only moves the Fermi level in the static crystal's bands, which is crude at 10²¹ per cm³. Phonon drag and polarons are left out, and whether the crystal can be so doped or so heated isn't calculated.", "The remaining notes are on the crystal's structure and ground state.", "r²SCAN puts Cu's and Ag's filled d levels too high, so such a compound's gap is typically 0.6 to 1.1 eV too narrow, and can close."], "caution": "Some of these results are doubtful; see the notes after them.", "values": {"net_doping_per_cm3": [1e+18, 1e+19, 1e+20, 1e+21], "seebeck_coefficient_microvolt_per_K": {"300 K": [599, 403, 222, 79], "600 K": [706, 508, 313, 135], "900 K": [756, 558, 360, 172]}, "seebeck_coefficient_with_scattering_by_density_of_states_microvolt_per_K": {"300 K": [487, 293, 129, 43], "600 K": [621, 424, 235, 91], "900 K": [691, 494, 299, 128]}, "seebeck_coefficient_by_axis_microvolt_per_K": {"a": {"300 K": [604, 408, 226, 82], "600 K": [710, 512, 316, 137], "900 K": [758, 560, 362, 172]}, "c": {"300 K": [565, 369, 183, 28], "600 K": [658, 460, 265, 101], "900 K": [728, 530, 334, 166]}}, "conductivity_over_relaxation_time_1e18_per_ohm_m_s": {"300 K": [0.024, 0.23, 2.3, 18], "600 K": [0.019, 0.19, 1.9, 16], "900 K": [0.016, 0.16, 1.6, 14]}, "conductivity_over_relaxation_time_by_axis_1e18_per_ohm_m_s": {"a": {"300 K": [0.032, 0.31, 3.0, 25], "600 K": [0.026, 0.26, 2.6, 23], "900 K": [0.023, 0.22, 2.2, 20]}, "c": {"300 K": [0.0078, 0.077, 0.69, 3.0], "600 K": [0.0044, 0.043, 0.41, 2.5], "900 K": [0.0031, 0.03, 0.29, 2.3]}}, "undoped_seebeck_coefficient_microvolt_per_K": {"900 K": -567}, "undoped_seebeck_coefficient_with_scattering_by_density_of_states_microvolt_per_K": {"900 K": -1001}, "undoped_seebeck_coefficient_by_axis_microvolt_per_K": {"a": {"900 K": -507}, "c": {"900 K": -881}}, "undoped_conductivity_over_relaxation_time_1e18_per_ohm_m_s": {"900 K": 7.7e-05}, "undoped_conductivity_over_relaxation_time_by_axis_1e18_per_ohm_m_s": {"a": {"900 K": 9.8e-05}, "c": {"900 K": 3.7e-05}}, "undoped_carriers_of_each_sign_per_cm3": {"900 K": 1100000000000000.0}, "fermi_level_below_the_valence_band_top_eV": {"300 K": [-0.1, -0.04, 0.03, 0.14], "600 K": [-0.28, -0.16, -0.04, 0.11], "900 K": [-0.49, -0.31, -0.13, 0.08]}, "conductivity_mass_in_electron_masses": {"300 K": [1.2, 1.2, 1.2, 1.6], "600 K": [1.5, 1.5, 1.5, 1.8], "900 K": [1.8, 1.8, 1.8, 2.0]}, "seebeck_mass_in_electron_masses": {"300 K": [2.3, 2.3, 2.5, 2.8], "600 K": [2.6, 2.6, 2.6, 2.6], "900 K": [2.5, 2.5, 2.5, 2.5]}, "highest_power_factor_over_relaxation_time_1e10_W_per_m_K2_s": {"300 K": 14, "600 K": 30, "900 K": 42}, "doping_at_that_power_factor_per_cm3": {"300 K": 4e+20, "600 K": 7e+20, "900 K": 1e+21}, "seebeck_coefficient_at_that_power_factor_microvolt_per_K": {"300 K": 137, "600 K": 162, "900 K": 172}, "gap_of_these_bands_eV": 1.83}, "structure": {"cell": {"a": 3.842, "c": 8.544}, "sites": [["Y", "1a", 0, 0, 0], ["Y", "1b", 0.5, 0.5, 0.2635], ["Cu", "2c", 0.5, 0, 0.6544], ["O", "2c", 0.5, 0, 0.1316], ["Se", "1a", 0, 0, 0.46], ["S", "1b", 0.5, 0.5, 0.8146]], "relaxed_in": "r²SCAN", "starting_structure": "a calculated one from the Open Quantum Materials Database"}, "ground_state": {"method": "r²SCAN", "program": "dft", "energy_above_hull_meV_per_atom": 42, "magnetic_order": "none"}, "notes_on_the_results": {"notes": ["The bands have a gap of 1.83 eV, against a gap of 1.86 eV without spin–orbit coupling.", "Within 0.3 eV of their top, the valence bands have maxima at Γ (one valley) and at Γ (one valley, 0.05 eV lower).", "The sums count the calculated bands' states within 1.2 eV of the band edges, with BoltzTraP2's limit on the Fermi function's argument (fd._FD_XMAX) set to 60. For the second set, our script finds the mean squared velocity at each energy in bins of 0.005 meV, on up to eight randomly shifted k-meshes.", "BoltzTraP2 interpolated the bands from 313 k-points that symmetry leaves distinct, and misses further points near the edges by about 1 meV. The crystal's lattice planes lie up to 8.5 Å apart, so each k-point near a band edge was put on a line of 12 across the zone, at right angles to those planes. As a check, the sums were repeated with lines of half as many, and with a Fourier series that is smoother from one line to the next, each time with other random shifts. That changes the given tables of Seebeck coefficients and conductivities by 1% or less, with a coefficient's size taken as at least 86 μV/K and at most 500.", "The undoped values hang on the gap, and the coefficient above all on the assumption that electrons and holes have the same relaxation time. At 900 K they hold only for a perfect crystal, since a real one's defects can outnumber so few carriers. At 300 and 600 K so few carriers cross the gap that they aren't given.", "The highest power factor is sought among the dopings of 10¹⁷ to 10²¹ per cm³ that give the coefficient the carriers' own sign, and leave the Fermi level within 0.5 eV of the gap. At 900 K it is still rising at one of those limits."]}, "run_times": {"this_property": ["r²SCAN+SOC single point with band energies, 3 runs (8 atoms, 72 k-points): from 12 s (bands at 61 k-points) to 27 s (bands at 49 k-points) on 16 vCPUs, summing to 55 s.", "r²SCAN+SOC single point with band energies (8 atoms, 72 k-points, bands at 193 k-points): 2.9 min on 4 vCPUs (Intel Xeon).", "BoltzTraP2, band interpolation and Boltzmann transport, 3 runs (8 atoms, 14 bands): from 24 s (313 irreducible k-points) to 27 s (231 irreducible k-points) on 4 vCPUs (AMD EPYC), summing to 77 s.", "BoltzTraP2, band interpolation and search for valleys (8 atoms, 14 bands, 126 irreducible k-points): 3 s on 4 vCPUs (Intel Xeon).", "Together these used 32 vCPU-minutes."]}}